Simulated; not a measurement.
{"formula": "Tl2FeSnCl6", "space_group": "P-1", "property": "relaxed structure and formation energy", "method": {"name": "r²SCAN+U+rVV10 (U = 2.5 eV on Fe)", "program": "our DFT code", "known_error": "On oxides and halides with a U in our tests, it missed measured formation enthalpies by 0.03 eV per atom and volumes by 2% on average. Its competing phases and elements may have used any of our builds. Put on one zero, their energies agreed within 0.13 meV per atom in nine of ten, but about one magnetic run in fifty ended in another state."}, "notes": ["A learned potential took the relaxation's first steps, and DFT finished it. No distortion of lower symmetry was looked for, except any that an order of spins or orbitals brings, so the crystal may be unstable against one.", "The values with spin–orbit coupling rest on a further run, with no atom moved and the spins started along c. All the others leave it out. In our tests on six compounds, our DFT code and VASP differed by 0.01 eV per atom on average in the coupling's effect on the formation energy.", "The hull is built from a list of measured and predicted phases of these elements, in the same method. Most of those were relaxed by a learned potential and then loosely by DFT, which in a few left the potential's cell as it was.", "The energies of the metals with a U, and of O₂, F₂ and Cl₂, each have a shift that is fitted to measured formation enthalpies.", "A label such as Cl1 counts that element's sites, in the structure's order.", "The formation energy is relative to hcp Tl, Fe's fitted energy, grey Sn and Cl₂'s fitted energy.", "Our list of phases has no other structure of this formula, so none was compared.", "Its gap is called direct or indirect in the zone of the magnetic cell, which is twice as large as the crystal's primitive cell and folds its bands.", "In our tests on five chlorides and bromides, the gap in r²SCAN with a U was up to 1.5 eV too narrow.", "r²SCAN+U+rVV10 can choose the wrong magnetic order, or give one to a crystal that really has none.", "With a U, an order of the d orbitals can distort a crystal far more than it really does."], "caution": "Some of these results are doubtful; see the notes after them.", "structure": {"cell": {"a": 7.158, "b": 7.184, "c": 7.214, "alpha": 119.17, "beta": 90.97, "gamma": 117.66}, "sites": [["Tl", "2i", 0.2315, 0.4947, 0.7584], ["Fe", "1a", 0, 0, 0], ["Sn", "1f", 0.5, 0, 0.5], ["Cl", "2i", 0.166, 0.9825, 0.6955], ["Cl", "2i", 0.2101, 0.4755, 0.2007], ["Cl", "2i", 0.3133, 0.0415, 0.1904]], "relaxed_in": "r²SCAN+U+rVV10 (U = 2.5 eV on Fe)", "before_relaxation": {"source": "a calculated one from the Alexandria database", "space_group": "R-3", "cell": {"a": 7.487, "c": 17.619}, "sites": [["Tl", "6c", 0, 0, 0.2359], ["Fe", "3a", 0, 0, 0], ["Sn", "3b", 0, 0, 0.5], ["Cl", "18f", 0.0295, 0.4469, 0.7477]]}}, "values": {"formation_energy_eV_per_atom": -1.155, "energy_above_hull_meV_per_atom": 45, "band_gap_eV": 2.67, "gap_is_direct": false, "least_direct_gap_eV": 2.76, "density_g_per_cm3": 4.85, "volume_Å3_per_atom": 27.23, "magnetic_order": "antiferromagnetic", "kind_of_order_is_decided_in_this_method": true, "net_moment_μB_per_formula_unit": 0.0, "formation_energy_with_spin_orbit_eV_per_atom": -1.113, "band_gap_with_spin_orbit_eV": 2.65, "dimensions_of_bonding": 3, "is_polar": false, "nearest_neighbours_Å": {"Fe–Cl": 2.43, "Sn–Cl": 2.78, "Tl–Cl": 3.2}, "neighbours": {"Tl": "6 Cl at 3.20 to 3.37 Å [3 more Cl at 3.90 to 3.97 Å]", "Fe": "6 Cl (2 at 2.43, 2 at 2.49 and 2 at 2.52 Å) [FeCl₆ octahedron]", "Sn": "6 Cl (2 at 2.78, 2 at 2.79 and 2 at 2.80 Å) [SnCl₆ octahedron, angles 86 to 94°]", "Cl1": "1 Fe at 2.49 Å, 1 Sn at 2.78 Å (Fe–Cl–Sn 153°) and 2 Tl at 3.20 and 3.28 Å", "Cl2": "1 Fe at 2.52 Å, 1 Sn at 2.80 Å (Fe–Cl–Sn 166°) and 2 Tl at 3.26 and 3.27 Å", "Cl3": "1 Fe at 2.43 Å, 1 Sn at 2.79 Å (Fe–Cl–Sn 150°) and 2 Tl at 3.25 and 3.37 Å"}, "lowest_mixture_of_other_formulas": [{"formula": "TlFeCl3", "space_group": "Pnma", "share_of_atoms": 0.5, "formation_energy_eV_per_atom": -1.23, "structure_is_by_analogy": true}, {"formula": "TlSn2Cl5", "space_group": "I4/mcm", "share_of_atoms": 0.32, "formation_energy_eV_per_atom": -1.169, "structure_is_by_analogy": true}, {"formula": "Tl3SnCl5", "space_group": "P4_1", "share_of_atoms": 0.18, "formation_energy_eV_per_atom": -1.167, "structure_is_by_analogy": true}], "energy_above_that_mixture_meV_per_atom": 45}, "notes_on_the_results": {"notes": ["The crystal's relaxation began in space group R-3 with 10 atoms in the primitive cell, and didn't keep that symmetry.", "Through its 6 Cl, Tl shares edges with 3 Tl, 2 Fe and 2 Sn, and corners with 2 Fe and 2 Sn. Through its 6 Cl, Fe shares edges with 4 Tl, and corners with 4 Tl and 6 Sn. Through its 6 Cl, Sn shares edges with 4 Tl, and corners with 4 Tl and 6 Fe.", "Occupations of the d shells' natural orbitals, out of 1 for each spin, with U = 2.5 eV on Fe: Fe, majority 1.00 × 3, 0.99 × 2 and minority 0.99, 0.15, 0.09, 0.03 × 2.", "The electrons with a U may settle in several states, and this is the lowest that a search found in this cell. The orbitals with a U have less symmetry than the starting structure, and the atoms were free to follow."]}, "run_times": {"relaxation_and_ground_state": ["The learned potential PET-OMat, first guess at the structure, which DFT may not use (10 atoms): 16 s on 4 vCPUs (Intel Xeon).", "Our DFT code, r²SCAN+U+rVV10 single point (10 atoms, 50 k-points, spin-polarised): 42 s on 4 vCPUs (Intel Xeon).", "Our DFT code, r²SCAN+U+rVV10 single point (20 atoms, 90 k-points, spin-polarised): 13 min on 16 vCPUs (Intel Xeon).", "Our DFT code, r²SCAN+U+rVV10 search for the lowest filling of the orbitals, 3 runs (spin-polarised, light settings): from 82 s (10 atoms, 12 k-points) to 7.8 min (20 atoms, 4 k-points) on 4 vCPUs (Intel Xeon), summing to 16 min.", "Our DFT code, r²SCAN+U+rVV10 single point, 8 runs (10 atoms): from 5 s (3×3×3 k-mesh, light settings) to 57 s (3×3×3 k-mesh, spin-polarised, light settings) on 4 vCPUs, summing to 5.6 min.", "Our DFT code, r²SCAN+U+rVV10 single point, 12 runs (spin-polarised): from 18 s (20 atoms, 12 k-points, light settings) to 36 s (10 atoms, 48 k-points) on 16 vCPUs (Intel Xeon), summing to 5.0 min.", "Our DFT code, r²SCAN+U+rVV10 relaxation, 5 runs (spin-polarised): from 75 s (10 atoms, 150 k-points, 2 steps) to 6.3 min (10 atoms, 50 k-points, 11 steps) on 16 vCPUs (Intel Xeon), summing to 14 min.", "Our DFT code, r²SCAN+U+rVV10 relaxation (20 atoms, 90 k-points, spin-polarised, 3 steps): 15 min on 32 vCPUs (Intel Xeon).", "Our DFT code, r²SCAN+U+rVV10 single point with band energies, 4 runs (20 atoms, spin-polarised): from 32 s (12 k-points, bands at 13 k-points) to 3.9 min (90 k-points, bands at 90 k-points) on 16 vCPUs (Intel Xeon), summing to 6.8 min.", "Our DFT code, r²SCAN+U+rVV10+SOC single point with band energies (20 atoms, 12 k-points, bands at 13 k-points): 73 s on 16 vCPUs (Intel Xeon).", "Together these used 20 vCPU-hours."]}}